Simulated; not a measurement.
{"material": "amorphous SiO₂/largely crystalline HfO₂ with an oxide layer of 50% B and 50% Zr", "family": "dipole layers between amorphous silica and largely crystalline hafnia", "design": {"dopant": "B", "codopant": "Zr", "share": 50}, "added_cations_1e14_per_cm2": {"B": 3.63, "Zr": 3.63}, "method": "Learned potentials made this structure. NEP89 quenched the two films, and PET-MAD relaxed them, and then, with every mass set to 25 u, melted the middle of the stack at 5000 K, held it at 3200 K for 4.5 ps, cooled it to 1400 K in 9 ps and then to 100 K, and relaxed it. r²SCAN at 500 eV (PAW, Γ point, dipole correction) then relaxed it for up to 12 steps, towards 0.12 eV/Å. Atoms tagged 0 stayed where the potentials put them, and those tagged 2 moved as one body. The undoped stacks' and crystalline oxides' values were calculated beforehand in the DFT code, with the same PAW files. A threshold shift is the vacuum step of a blank, which is the same stack with a layer of HfO₂, less this stack's.", "check_against_measurements": "This method missed its check: for six elements, differences between mean shifts were 0.32 V off, where 0.25 was allowed and predicting no change gives 0.44. That supports a large change's direction, and not its size. The other quantities are unchecked. No measured shift was compared for B. No measured shift was compared for Zr.", "limits": "There is no silicon channel, gate metal or fixed charge, and the layer was put at the interface by hand. The potentials have no explicit long-range electrostatics. PET-MAD's energies favour large dipoles more than r²SCAN's do, so it probably exaggerates differences between layers. The slab's free faces can set its gap. The melt's height is fixed by an assumed volume for each oxide, which the added thickness mostly repeats.", "note": "This is one small glass. Its step scatters from glass to glass by 0.6 to 1.2 V, depending on the layer, so only the mean of many is a prediction. A state's shares are as the DFT code divides it among the atoms, and another division would give other shares.", "zero_of_the_shifts": "The blank only adds HfO₂ to HfO₂, which should shift nothing, yet its vacuum step lies 0.26 ± 0.05 V from that of the stack with no layer, for an unknown cause. So the zero of these shifts is unsure by about that much, and those from the blank were mostly more negative than the measured ones. This layer's mean shift is negative from the blank and positive from the stack with no layer, so the calculation doesn't show which way it moves a threshold.", "threshold_shift_of_all_cells_V": {"mean": -0.126, "standard_error": 0.064, "cells": 127, "mean_from_the_stack_with_no_layer": 0.138}, "r2SCAN": {"vacuum_step_hafnia_less_silica_eV": -1.508, "slab_gap_eV": 4.318, "highest_filled_state_shares": {"O": 0.96, "Si": 0.0, "Hf": 0.04, "Zr": 0.0, "B": 0.0}, "lowest_empty_state_shares": {"O": 0.36, "Si": 0.01, "Hf": 0.36, "Zr": 0.26, "B": 0.0}, "threshold_shift_V": -0.137, "largest_force_left_eV_per_angstrom": 0.117, "dopants": {"B": {"effective_coordination_number": 2.98, "oxygen_bond_angstrom": 1.376, "share_of_its_oxygens_on_Si": 0.22, "share_of_its_oxygens_on_Hf": 0.33}, "Zr": {"effective_coordination_number": 5.1, "oxygen_bond_angstrom": 2.071, "share_of_its_oxygens_on_Si": 0.43, "share_of_its_oxygens_on_Hf": 0.61}}, "Si_O_Si_bridges": 43, "oxygens_on_one_Si": 10, "O_O_bonds": 0}, "structure_from_the_learned_potentials": {"cell_angstrom": [10.5, 10.5, 29.0], "elements": "O Si Si O O Si Si O O Si O O Si O O O O O Si O O O O O O O O O Si O O Si O O O Si Si O O O Si O O O Si O O Si O O Si Si Si O Si O O O O Si O O Si Si Si O Si Si O O O O O O Hf O Hf Hf O O O O Hf Hf O Hf O O O O O O Hf Hf O O Hf Hf O O Hf O O Hf Hf O O O O Hf Hf O O Hf O O Hf O O O O O Hf O O Hf O Hf O Hf O O O O Hf O O O Hf O O O O Hf O Zr B O O B B O O O O O O O Zr O O Zr B Zr O O", "tags": "0111010000010110100011110101010100000000111101111010001110010101110110011122112221212211122212112211221222211112112111221212121112222212112211211111111111111111111111", "positions_angstrom": [[0.079, 10.281, 7.844], [6.686, 4.449, 11.984], [5.584, 6.202, 10.007], [1.067, 3.54, 9.974], [1.404, 2.57, 7.641], [6.535, 3.587, 9.232], [5.028, 10.358, 7.209], [2.867, 2.865, 5.53], [10.083, 4.404, 7.864], [9.795, 4.608, 6.253], [2.537, 8.238, 8.613], [6.15, 5.918, 11.485], [1.362, 2.436, 6.019], [9.13, 7.799, 12.036], [5.151, 1.038, 12.298], [9.0, 10.304, 5.685], [5.833, 7.752, 9.679], [5.268, 10.115, 8.788], [1.043, 3.939, 8.44], [8.203, 4.44, 5.902], [8.866, 9.221, 9.673], [7.413, 4.677, 13.382], [0.594, 2.147, 12.055], [0.684, 8.749, 10.43], [4.459, 1.349, 6.905], [9.66, 10.24, 12.054], [0.972, 0.906, 5.629], [4.352, 9.317, 11.192], [0.024, 10.211, 6.207], [2.193, 4.426, 12.079], [4.045, 9.175, 6.676], [4.743, 2.357, 11.35], [6.815, 3.069, 7.685], [0.403, 8.743, 5.686], [2.076, 5.134, 8.046], [9.358, 0.05, 8.897], [3.682, 5.298, 8.267], [0.218, 3.483, 5.492], [10.279, 6.094, 5.803], [7.656, 1.917, 5.566], [4.46, 10.034, 12.652], [1.342, 6.368, 10.345], [7.429, 3.758, 10.644], [3.132, 2.218, 11.192], [0.621, 7.326, 6.426], [4.032, 5.632, 9.835], [5.314, 3.571, 12.236], [5.619, 9.288, 10.155], [6.83, 9.877, 11.092], [2.228, 7.192, 6.215], [9.701, 8.925, 11.045], [4.264, 2.882, 6.376], [7.805, 0.562, 6.43], [8.265, 0.832, 7.976], [9.755, 1.359, 11.598], [5.378, 2.548, 9.845], [6.298, 5.189, 8.941], [6.435, 10.212, 6.426], [4.238, 3.925, 7.634], [1.572, 5.928, 11.91], [4.31, 6.599, 7.514], [2.389, 6.995, 12.794], [3.308, 7.849, 7.224], [1.754, 3.054, 11.343], [1.194, 7.652, 9.323], [9.776, 1.195, 9.984], [7.058, 3.302, 6.114], [9.281, 7.907, 13.69], [3.052, 9.939, 13.378], [5.545, 3.432, 5.497], [0.199, 7.421, 8.01], [8.394, 1.781, 12.351], [1.643, 3.602, 19.629], [7.23, 7.354, 15.94], [4.172, 3.751, 21.982], [0.29, 3.754, 23.457], [5.705, 2.158, 19.437], [3.014, 7.054, 17.838], [5.588, 5.506, 21.499], [3.058, 5.501, 21.694], [2.732, 0.25, 23.505], [8.128, 8.976, 14.103], [6.836, 2.0, 23.082], [3.333, 0.33, 17.627], [8.31, 5.502, 21.694], [6.837, 9.0, 23.083], [6.893, 7.262, 19.515], [9.731, 0.293, 19.886], [6.972, 5.464, 17.636], [7.982, 7.25, 23.506], [5.541, 3.754, 23.454], [5.585, 2.004, 21.497], [3.019, 3.818, 18.258], [1.587, 8.999, 23.084], [9.616, 3.789, 19.842], [4.786, 0.274, 19.719], [1.587, 5.5, 23.085], [4.174, 7.252, 21.984], [9.597, 7.237, 19.855], [1.772, 5.353, 17.77], [1.587, 2.001, 23.082], [0.291, 0.254, 23.456], [4.369, 7.174, 19.791], [9.424, 3.751, 21.982], [9.423, 7.253, 21.983], [0.29, 7.256, 23.459], [0.336, 2.005, 21.499], [1.434, 2.625, 15.067], [9.437, 5.525, 17.848], [6.539, 9.312, 15.676], [5.779, 5.52, 19.326], [3.059, 9.0, 21.694], [4.3, 5.432, 17.881], [8.198, 7.296, 17.946], [7.982, 0.25, 23.505], [2.688, 7.697, 15.975], [6.075, 1.946, 16.157], [4.392, 3.761, 19.85], [2.732, 7.248, 23.507], [3.058, 2.003, 21.693], [6.787, 9.093, 17.727], [8.309, 9.002, 21.694], [8.328, 3.701, 18.07], [2.733, 3.75, 23.508], [4.408, 2.161, 17.841], [9.422, 0.252, 21.981], [1.643, 0.117, 18.851], [5.521, 8.843, 19.323], [9.754, 2.352, 17.746], [4.172, 0.252, 21.982], [5.54, 0.256, 23.455], [0.338, 5.506, 21.5], [8.309, 2.002, 21.693], [5.54, 7.254, 23.458], [0.212, 9.056, 19.284], [0.337, 9.004, 21.498], [9.218, 6.381, 14.387], [1.942, 2.284, 17.373], [6.837, 5.5, 23.084], [5.587, 9.004, 21.5], [1.561, 7.484, 19.127], [6.93, 3.809, 19.61], [7.983, 3.75, 23.507], [0.394, 1.916, 19.239], [5.076, 5.333, 15.02], [7.029, 5.368, 15.285], [10.28, 5.556, 13.924], [4.62, 3.032, 15.303], [9.635, 8.66, 17.695], [1.59, 3.987, 14.962], [4.179, 4.301, 15.096], [3.929, 8.933, 18.025], [0.104, 5.728, 12.617], [7.462, 3.547, 16.055], [7.014, 1.85, 17.967], [7.164, 0.686, 14.958], [5.618, 9.448, 13.661], [2.191, 0.479, 15.955], [2.165, 8.366, 14.225], [0.446, 4.748, 14.78], [0.222, 8.478, 14.108], [0.357, 5.519, 19.303], [1.806, 1.777, 16.064], [7.415, 0.087, 12.895], [2.809, 4.607, 15.077], [5.057, 0.108, 16.315]]}, "structure_after_r2SCAN": {"cell_angstrom": [10.5, 10.5, 29.0], "elements": "O Si Si O O Si Si O O Si O O Si O O O O O Si O O O O O O O O O Si O O Si O O O Si Si O O O Si O O O Si O O Si O O Si Si Si O Si O O O O Si O O Si Si Si O Si Si O O O O O O Hf O Hf Hf O O O O Hf Hf O Hf O O O O O O Hf Hf O O Hf Hf O O Hf O O Hf Hf O O O O Hf Hf O O Hf O O Hf O O O O O Hf O O Hf O Hf O Hf O O O O Hf O O O Hf O O O O Hf O Zr B O O B B O O O O O O O Zr O O Zr B Zr O O", "tags": "0111010000010110100011110101010100000000111101111010001110010101110110011122112221212211122212112211221222211112112111221212121112222212112211211111111111111111111111", "positions_angstrom": [[0.079, 10.281, 7.844], [6.683, 4.407, 11.9], [5.581, 6.178, 9.972], [1.03, 3.579, 9.976], [1.404, 2.57, 7.641], [6.518, 3.575, 9.201], [5.028, 10.358, 7.209], [2.867, 2.865, 5.53], [10.083, 4.404, 7.864], [9.795, 4.608, 6.253], [2.537, 8.238, 8.613], [6.148, 5.889, 11.444], [1.362, 2.436, 6.019], [9.013, 7.786, 11.943], [5.087, 0.973, 12.146], [9.0, 10.304, 5.685], [5.837, 7.712, 9.608], [5.268, 10.115, 8.788], [1.043, 3.939, 8.44], [8.203, 4.44, 5.902], [8.835, 9.218, 9.631], [7.371, 4.642, 13.312], [0.554, 2.166, 12.019], [0.646, 8.749, 10.416], [4.459, 1.349, 6.905], [9.61, 10.232, 12.008], [0.972, 0.906, 5.629], [4.252, 9.246, 11.037], [0.024, 10.211, 6.207], [2.132, 4.471, 12.108], [4.045, 9.175, 6.676], [4.703, 2.338, 11.27], [6.815, 3.069, 7.685], [0.403, 8.743, 5.686], [2.076, 5.134, 8.046], [9.358, 0.05, 8.897], [3.682, 5.298, 8.267], [0.218, 3.483, 5.492], [10.279, 6.094, 5.803], [7.656, 1.917, 5.566], [4.298, 10.004, 12.465], [1.333, 6.37, 10.323], [7.442, 3.731, 10.58], [3.091, 2.278, 11.147], [0.621, 7.326, 6.426], [4.033, 5.609, 9.832], [5.326, 3.52, 12.156], [5.578, 9.227, 10.096], [6.779, 9.803, 11.03], [2.228, 7.192, 6.215], [9.652, 8.914, 11.006], [4.264, 2.882, 6.376], [7.805, 0.562, 6.43], [8.265, 0.832, 7.976], [9.726, 1.354, 11.577], [5.358, 2.534, 9.782], [6.292, 5.174, 8.908], [6.435, 10.212, 6.426], [4.238, 3.925, 7.634], [1.482, 5.976, 11.91], [4.31, 6.599, 7.514], [2.192, 7.127, 12.771], [3.308, 7.849, 7.224], [1.713, 3.1, 11.342], [1.187, 7.656, 9.319], [9.778, 1.196, 9.968], [7.058, 3.302, 6.114], [9.111, 7.893, 13.596], [2.863, 10.082, 13.11], [5.545, 3.432, 5.497], [0.199, 7.421, 8.01], [8.332, 1.755, 12.29], [1.115, 3.405, 19.146], [6.739, 7.194, 15.572], [3.615, 3.568, 21.56], [-0.267, 3.571, 23.035], [5.189, 2.01, 19.039], [2.521, 6.878, 17.537], [5.031, 5.323, 21.078], [2.501, 5.318, 21.272], [2.175, 0.066, 23.083], [7.913, 8.926, 13.982], [6.279, 1.817, 22.661], [2.919, 0.136, 17.332], [7.752, 5.318, 21.273], [6.28, 8.816, 22.661], [6.355, 7.058, 19.189], [9.188, 0.108, 19.46], [6.483, 5.337, 17.277], [7.424, 7.066, 23.085], [4.984, 3.571, 23.033], [5.028, 1.821, 21.075], [2.494, 3.648, 17.764], [1.03, 8.815, 22.662], [9.086, 3.575, 19.437], [4.216, 0.128, 19.27], [1.03, 5.317, 22.663], [3.616, 7.068, 21.562], [9.03, 7.062, 19.426], [1.26, 5.214, 17.402], [1.03, 1.817, 22.661], [-0.266, 0.07, 23.034], [3.834, 6.979, 19.393], [8.867, 3.568, 21.561], [8.866, 7.069, 21.561], [-0.267, 7.072, 23.037], [-0.221, 1.822, 21.077], [0.927, 2.283, 14.718], [8.939, 5.317, 17.456], [6.217, 9.169, 15.398], [5.243, 5.341, 18.937], [2.502, 8.817, 21.273], [3.804, 5.256, 17.468], [7.729, 7.112, 17.655], [7.425, 0.066, 23.083], [2.32, 7.592, 15.716], [5.584, 1.757, 15.826], [3.829, 3.583, 19.415], [2.174, 7.064, 23.085], [2.501, 1.819, 21.272], [6.366, 8.904, 17.457], [7.751, 8.818, 21.273], [7.828, 3.49, 17.697], [2.176, 3.567, 23.086], [3.963, 2.037, 17.38], [8.865, 0.068, 21.56], [1.141, -0.099, 18.48], [5.032, 8.659, 18.959], [9.281, 2.182, 17.316], [3.615, 0.068, 21.56], [4.983, 0.072, 23.034], [-0.219, 5.322, 21.078], [7.752, 1.819, 21.271], [4.983, 7.071, 23.036], [-0.297, 8.886, 18.867], [-0.22, 8.821, 21.077], [9.122, 6.402, 14.299], [1.497, 1.96, 16.981], [6.28, 5.317, 22.662], [5.03, 8.821, 21.078], [1.022, 7.292, 18.79], [6.397, 3.651, 19.218], [7.426, 3.567, 23.085], [-0.123, 1.713, 18.826], [4.545, 5.044, 14.664], [6.464, 5.228, 15.051], [10.055, 5.494, 13.789], [4.186, 2.702, 14.746], [9.151, 8.472, 17.269], [1.105, 3.649, 14.75], [3.709, 3.967, 14.771], [3.451, 8.748, 17.706], [-0.014, 5.721, 12.519], [6.886, 3.373, 15.768], [6.547, 1.636, 17.652], [6.835, 0.584, 14.763], [5.376, 9.309, 13.472], [1.727, 0.118, 15.594], [1.904, 8.612, 14.121], [0.032, 4.462, 14.543], [-0.018, 8.607, 14.001], [-0.151, 5.324, 18.892], [1.333, 1.426, 15.69], [7.308, 0.079, 12.782], [2.344, 4.188, 15.098], [4.623, -0.11, 16.011]]}, "run_times": ["melt and quench of 2 cells with the learned potential PET-MAD, 64 runs (166 atoms): 2,030 to 6,661 s each on 4 vCPUs (AMD EPYC, Intel Xeon).", "r²SCAN relaxation, 127 runs (166 atoms): 93 to 760 s each on 16 vCPUs (AMD EPYC, Intel Xeon).", "HSE06 single point, 4 runs (166 atoms): 392 to 608 s each on 16 vCPUs (AMD EPYC)."]}